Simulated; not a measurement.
{"formula": "Ca5Cr3O13", "space_group": "P1", "property": "refractive index and optical absorption", "method": {"name": "r²SCAN+U by independent particles, moved to HSE06's gap, without excitons, local fields, phonons or spin–orbit coupling", "program": "dft", "known_error": "We have no test on magnets, and in our tests on 54 other crystals with direct gaps over 1.2 eV, it missed the refractive index measured below the gap by 3% on average."}, "notes": ["HSE06 can hold up moments and open a false gap in a compound that is really a metal, as many with one d electron or a mixed valence are.", "The onsets share the error of HSE06's gap. In our tests on 44 magnetic insulators of 3d metals, HSE06 missed the measured gap, mostly an edge of absorption, by 0.7 eV on average, and was usually too wide.", "Coordinates of k are in the reciprocal axes of the conventional cell.", "The remaining notes are on the crystal's structure and ground state.", "r²SCAN+U can choose the wrong magnetic order, or give one to a crystal that really has none.", "With a U, an order of the d orbitals can distort a crystal far more than it really does."], "caution": "Some of these results are doubtful; see the notes after them.", "values": {"refractive_index_at_long_wavelengths": 2.16, "electronic_permittivity": 4.67, "refractive_index_at_589_nm": 2.0, "refractive_index_at_589_nm_by_polarisation": {"at 14° from b": 1.95, "at 14° from a": 1.97, "at 39° from c": 2.07}, "birefringence_at_long_wavelengths": 0.156, "birefringence_at_589_nm": 0.117, "abbe_number": null, "onset_of_direct_absorption_at_1_per_μm_eV": 1.26, "onset_above_band_gap_eV": 0.0, "onset_of_direct_absorption_at_10_per_μm_eV": 1.37, "direct_absorption_at_589_nm_per_μm": 1.1, "efficiency_of_an_ideal_solar_cell_0.5_μm_thick_by_direct_absorption_percent": 30.4}, "structure": {"cell": {"a": 6.941, "b": 9.585, "c": 9.742, "alpha": 118.99, "beta": 90.02, "gamma": 90.1}, "sites": [["Ca", "1a", 0, 0, 0], ["Ca", "1a", 0, 0.784, 0.5622], ["Ca", "1a", 0.0012, 0.2202, 0.7601], ["Ca", "1a", 0.2488, 0.6767, 0.097], ["Ca", "1a", 0.2506, 0.329, 0.4478], ["Ca", "1a", 0.4973, 0.0067, 0.5424], ["Ca", "1a", 0.5001, 0.2229, 0.9802], ["Ca", "1a", 0.5026, 0.7869, 0.7836], ["Ca", "1a", 0.7488, 0.3331, 0.4545], ["Ca", "1a", 0.7517, 0.6741, 0.0956], ["Cr", "1a", 0.0003, 0.3774, 0.1797], ["Cr", "1a", 0.0036, 0.5959, 0.7393], ["Cr", "1a", 0.5, 0.4134, 0.8081], ["Cr", "1a", 0.4998, 0.6278, 0.3659], ["Cr", "1a", 0.5009, 0.9757, 0.1521], ["Cr", "1a", 0.9949, 0.03, 0.392], ["O", "1a", 0.0009, 0.8311, 0.2741], ["O", "1a", 0.0018, 0.5037, 0.1116], ["O", "1a", 0.0054, 0.393, 0.6383], ["O", "1a", 0.1901, 0.0873, 0.5118], ["O", "1a", 0.1921, 0.264, 0.1197], ["O", "1a", 0.1986, 0.6524, 0.6746], ["O", "1a", 0.3031, 0.3556, 0.8706], ["O", "1a", 0.3089, 0.7414, 0.4273], ["O", "1a", 0.3087, 0.9151, 0.0309], ["O", "1a", 0.4962, 0.3242, 0.6099], ["O", "1a", 0.4995, 0.0034, 0.7638], ["O", "1a", 0.4993, 0.5003, 0.4328], ["O", "1a", 0.4995, 0.6159, 0.9092], ["O", "1a", 0.5014, 0.8647, 0.2465], ["O", "1a", 0.5019, 0.5335, 0.1713], ["O", "1a", 0.5028, 0.1712, 0.2819], ["O", "1a", 0.6888, 0.7439, 0.4314], ["O", "1a", 0.692, 0.9157, 0.0297], ["O", "1a", 0.6987, 0.3593, 0.8715], ["O", "1a", 0.8037, 0.0963, 0.514], ["O", "1a", 0.804, 0.6503, 0.6764], ["O", "1a", 0.8108, 0.262, 0.1138], ["O", "1a", 0.9967, 0.1413, 0.2987], ["O", "1a", 0.997, 0.473, 0.3741], ["O", "1a", 0.999, 0.0035, 0.7796], ["O", "1a", 0.9988, 0.6843, 0.9377]], "relaxed_in": "r²SCAN+U (U = 1 eV on Cr)", "starting_structure": "a calculated one from the Materials Project"}, "ground_state": {"method": "r²SCAN+U", "program": "dft", "energy_above_hull_meV_per_atom": 37, "magnetic_order": "ferromagnetic", "kind_of_order_is_decided_in_this_method": false}, "notes_on_the_results": {"notes": ["Every transition is moved up by 0.92 eV, which makes the least direct gap 1.26 eV, as in HSE06. That is also its band gap.", "The transition across r²SCAN+U's least direct gap, at the zone-boundary point k = (0, 0.5, −0.5), is forbidden or nearly so: its Kane energy 2|p|²/m is under 0.01 eV. No transition at that point up to 3.0 eV higher has a mean Kane energy of 1 eV.", "The polarisations' onsets lie close together: their spread, from where one reaches 1 per μm to where all do, is 0.01 eV.", "Up to 8 eV, the mean ε₂, smoothed by 0.1 eV, has 5 peaks, of which the lowest in energy and the most prominent are 2.6 at 1.4 eV, 0.73 at 2.5 eV, 2.7 at 4.8 eV and 5.1 at 6.7 eV.", "Light of 589 nm lies above the direct gap, so the index there is the real part of a complex one, which we haven't tested and which can change fast with the wavelength. The mean index rises by 0.2273 from 656 to 486 nm, for an Abbe number of 4.4, which doesn't count, since the crystal absorbs at or near those wavelengths.", "Sunlight (AM1.5G) offers 37.3 mA/cm² above the band gap of 1.26 eV, of which a film 500 nm thick on a mirror, with no reflection at its front, absorbs 34.4. With only the radiative loss of a perfect absorber with that gap, a film's efficiency would be 30.4%. That is as uncertain as the absorption near the edge.", "The shift exceeds the gap that it corrects, so the strength of the absorption near the edge is uncertain. Where that absorption is strong, the index is uncertain too, even at long wavelengths. In a magnet one shift for all transitions is crude, and those within an ion's own shell, which colour many such crystals, are missing.", "The remaining notes are on the crystal's structure and ground state.", "The crystal's structure is within 0.1 Å of space group Pm.", "The crystal's relaxation began in space group P2_1/m with 42 atoms in the primitive cell, and didn't keep that symmetry.", "The magnetic order is undecided, since the lowest states are too close to rank with confidence.", "In our tests on oxides of tetravalent or pentavalent Cr, so narrow a gap in r²SCAN with a U was typically a quarter of HSE06's. So it may be several times too narrow, though the only one that we could set against measurement was too wide."]}, "run_times": {"this_property": ["HSE06 single point with band energies (42 atoms, 18 k-points, bands at 8 k-points, spin-polarised): 2.4 min on 32 vCPUs (AMD EPYC).", "r²SCAN+U single point with independent-particle optics (42 atoms, 72 k-points, 375 bands, k·p interpolation between the k-points, spin-polarised): 9.2 min on 16 vCPUs (AMD EPYC).", "r²SCAN+U single point with independent-particle optics (42 atoms, 72 k-points, 1 k-point for the optics, 128 empty bands, spin-polarised): 8.7 min on 16 vCPUs (AMD EPYC).", "Together these used 6.1 vCPU-hours."]}}